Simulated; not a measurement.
{"formula": "Mg2B2O5", "space_group": "P-1", "property": "point defect", "of": {"defect": "interstitial Mg"}, "method": {"name": "HSE06 supercell at one k-point, with the atoms held where r²SCAN left them after a search in PBEsol, and corrected for its size", "program": "VASP 6.6.1, with our DFT code for the band gap and the permittivities, and pydefect 0.10.1 for the correction", "known_error": "This sort of defect wasn't checked systematically, but donors' levels deeper than 0.1 eV were 0.3 eV from measured ones on average, and anion vacancies' 0.5 eV."}, "notes": ["Charges from +2 to 0 were calculated, in a supercell of 108 atoms whose images lie 10.3 Å apart. There, at one mean-value k-point, away from Γ, VASP relaxed seven defect structures with PBEsol, and then, with r²SCAN, the best at each charge that the defect held. A relaxation stops, often at its first step in the second functional, once it is predicted to gain under 4 meV more in the first or 8 meV in the second, and that gain is counted. One that runs out of steps may have up to 50 meV left. The size correction (after Kumagai and Oba) uses a static permittivity of 6.2 to 7.3 by axis.", "Only its likeliest places were calculated, so a lower one may have been missed. Only the nearest neighbours are listed, so longer bonds may be left out.", "The remaining notes are on the crystal's structure and ground state.", "The gap in r²SCAN is typically 20 to 30% too narrow, by our tests."], "caution": "Some of these results are doubtful; see the notes after them.", "values": {"host_band_gap_eV": 7.17, "stable_charges": [2, 0], "further_charges_may_be_stable": true, "transition_levels": [{"charges": "+2/0", "above_valence_band_eV": 5.0, "below_conduction_band_eV": 2.17}]}, "structure": {"cell": {"a": 3.111, "b": 6.162, "c": 9.202, "alpha": 104.43, "beta": 90.26, "gamma": 92.08}, "sites": [["Mg", "2i", 0.2313, 0.2098, 0.3543], ["Mg", "2i", 0.2657, 0.6271, 0.8973], ["B", "2i", 0.1644, 0.1205, 0.8308], ["B", "2i", 0.1995, 0.6817, 0.3569], ["O", "2i", 0.0632, 0.8618, 0.3001], ["O", "2i", 0.2357, 0.3042, 0.9466], ["O", "2i", 0.2416, 0.4775, 0.2583], ["O", "2i", 0.2708, 0.7249, 0.5053], ["O", "2i", 0.2771, 0.9069, 0.8197]], "relaxed_in": "r²SCAN", "starting_structure": "a measured one from the Crystallography Open Database"}, "ground_state": {"method": "r²SCAN", "program": "our DFT code", "energy_above_hull_meV_per_atom": 0, "magnetic_order": "none"}, "notes_on_the_results": {"notes": ["VASP then ran HSE06 on three of the defect's structures and on the perfect cell, with the atoms held. Those are the states that were stable in r²SCAN or might become so, and the hybrid hasn't tested any other charge. The valence-band top is the perfect cell's highest level, moved by r²SCAN's step from its k-point to the true top, and the gap of 7.2 eV is HSE06's by our DFT code.", "As the Fermi level rises through the gap, the defect's charge goes from +2 to 0. (+2/0) lies 5.00 eV above the valence-band top and 2.17 eV below the conduction-band bottom. It takes more than one electron at once (negative U), and there the charge +1 lies 0.33 eV higher. No negative state was found to be stable in the gap.", "Counting from the valence-band top, the study from r²SCAN's energies, in the same gap, has (+2/+1) at 4.51 eV; (+1/0) unsettled at 5.53 eV. That study's energy at a charge of +1 isn't plain r²SCAN's, whose self-interaction tends to spread a carrier. The trapped electron's energy is taken from its orbital, as calculated in the same structure without that carrier. Not all of that study's levels are settled.", "At a charge of +2, it has 5 O at 1.95 to 2.18 Å and 2 B at 2.31 to 2.34 Å. At a charge of 0, it has 5 O at 1.94 to 2.27 Å and 3 B at 2.13 to 2.31 Å, and one O atom has moved 1.0 Å away from it.", "With self-interaction taken out, the study in r²SCAN traps an electron 2.67 eV from the conduction-band bottom, at a charge of +1. Methods can differ by half an eV or more on such a carrier, even on one structure.", "No run was made at a negative charge, since the search stops where PBEsol shows no level of the defect's own for more electrons, so such a state isn't ruled out.", "HSE06 often makes so wide a gap too narrow, by a few tenths of an eV or, in the widest, by over 2 eV, so levels may lie further from one edge or both than is given, and one just inside the true gap may be missed."]}, "run_times": {"this_property": ["Our DFT code, r²SCAN single point (18 atoms, 60 k-points): 12 s on 4 vCPUs (AMD EPYC).", "Our DFT code, HSE06 single point with band energies (18 atoms, 30 k-points, bands at 1 k-point): 47 s on 16 vCPUs (AMD EPYC).", "Our DFT code, r²SCAN single point with band energies (18 atoms, 120 k-points, bands at 4 k-points): 9 s on 16 vCPUs (AMD EPYC).", "Our DFT code, r²SCAN DFPT Γ-point phonons, permittivity and Born charges with their ground state (18 atoms, 60 k-points, further k-points of its own for the field's response): 32 s on 16 vCPUs (AMD EPYC).", "pydefect, finite-size charge corrections, 17 runs: 2 to 8 s each on 4 vCPUs, summing to 65 s.", "Its runs, timed or not, include those on the perfect crystal, and the semilocal search for the defect's structures."]}}